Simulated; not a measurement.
{"formula": "AlTi7N8", "space_group": "Fm-3m", "property": "surface energy and work function", "of": {"face": "(3 1 1)", "terminations": ["half a plane of N, with 4 Ti at 0.65 Å beneath it as cut", "half a plane of N, with AlTi3 at 0.65 Å beneath it as cut"]}, "method": {"name": "r²SCAN on a slab", "program": "dft", "known_error": "In our r²SCAN tests, work functions were 0.2 eV too low on average and up to 0.7 (37 faces of 16 crystals), and five elements' mean surface energies within 21% of measurement; compounds' are untested."}, "notes": ["The surface stress is rough: in our test on one face of a metal, it went from 0.8 to 1.9 N/m with the mesh and the thickness.", "The cut leaves half of one plane on each side, and a face that ends in a whole plane can have very different values.", "The slab's two sides differ, so its energy and stress are their means, and any pair of numbers is in the order of the terminations.", "The slab is bare and stoichiometric. A learned potential (PET-OMat) chose its cut and starting positions, from which r²SCAN relaxed it, with its middle held. A reconstruction may have been missed, and no other thickness was tried."], "structure": {"cell": {"a": 8.427}, "sites": [["Al", "4a", 0, 0, 0], ["Ti", "4b", 0.5, 0.5, 0.5], ["Ti", "24d", 0, 0.25, 0.25], ["N", "8c", 0.25, 0.25, 0.25], ["N", "24e", 0.2422, 0, 0]], "relaxed_in": "r²SCAN", "starting_structure": "an ordered model of a disordered alloy, made by putting other elements into a structure from the Materials Project or the Crystallography Open Database and relaxing it with the learned potential PET-OMat", "slab": {"atoms": 80, "thickness_A": 12.7, "surface_cell": {"a": 5.96, "b": 10.32, "gamma": 106.8}}}, "values": {"mean_surface_energy_J_per_m2": 2.44, "work_function_eV": [3.89, 3.86], "mean_tensile_surface_stress_averaged_over_directions_N_per_m": 0.9, "outer_atoms_move_out_from_slab_middle_A": [{"N": -0.16}, {"N": -0.16}]}, "ground_state": {"method": "r²SCAN", "program": "dft", "energy_above_hull_meV_per_atom": 72, "magnetic_order": "none"}, "notes_on_the_results": {"notes": ["The cut breaks 35.7 Ti–Ti (2.98 Å), 28.9 Ti–N (2.11 to 2.17 Å), 11.9 Al–Ti (2.98 Å) and 5.1 Al–N (2.04 Å) bonds per nm², for the two new faces together.", "Another cut of this face gives 2.55 J/m², as the mean of its two sides.", "Another cut of this face gives 2.67 J/m², as the mean of its two sides."]}, "run_times": {"this_property": ["The learned potential PET-OMat, first guess at the structure, which DFT may not use (16 atoms): 8 s on 4 vCPUs (Intel Xeon).", "The learned potential PET-OMat, screening and relaxations of candidate slabs, 4 runs: from 44 s (at most 112 atoms, 1 face) to 76 s (at most 112 atoms, 7 faces) on 16 vCPUs, summing to 4.0 min.", "r²SCAN relaxation in a fixed cell, 5 runs (cell with vacuum): from 23 s (48 atoms, 49 k-points, 5 steps) to 3.8 min (80 atoms, 28 k-points, 6 steps) on 16 vCPUs (AMD EPYC), summing to 12 min.", "r²SCAN single point, 6 runs: from 23 s (16 atoms, 1,600 k-points) to 4.1 min (80 atoms, 60 k-points, cell with vacuum) on 16 vCPUs (AMD EPYC), summing to 14 min.", "r²SCAN single point, 2 runs (16 atoms): 58 s (1,400 k-points) and 2.0 min (1,560 k-points) on 4 vCPUs (AMD EPYC).", "Together these used 8.3 vCPU-hours.", "These runs were for 5 cuts of its faces together."]}}